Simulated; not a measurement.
{"formula": "KBePO4", "space_group": "Pna2_1", "property": "infrared spectrum", "method": {"name": "r²SCAN, from the harmonic vibrations at Γ and the Born charges", "program": "dft", "known_error": "In our tests of r²SCAN on 200 measured infrared and Raman lines of 41 crystals, half of the frequencies were within 1.6% and nine in ten within 7%, soft ones worst, but no intensity was compared with a measurement."}, "notes": ["By symmetry, the optical modes are 21A2, seen in Raman spectra alone; and 20A1 + 20B1 + 20B2, seen in both Raman and infrared spectra.", "Only a few kinds of bond are examined in naming a mode's motion, so it may also stretch others.", "The lines are at their harmonic, transverse frequencies. Stability away from Γ wasn't calculated. Intensities are areas, averaged over directions and for a mole of the formula as it's written. A relative one has the largest as 100, and is null where symmetry forbids the line. Brackets give the direction of the field that is absorbed. Only the main shares of the kinetic energy are given.", "The remaining notes are on the crystal's structure and ground state.", "The gap in r²SCAN is typically 20 to 30% too narrow, by our tests."], "caution": "Some of these results are doubtful; see the notes after them.", "structure": {"cell": {"a": 8.342, "b": 8.503, "c": 4.93}, "sites": [["K", "4a", 0.0019, 0.2133, 0], ["Be", "4a", 0.1836, 0.4113, 0.5112], ["P", "4a", 0.191, 0.5813, 0.0126], ["O", "4a", 0.009, 0.5914, 0.0126], ["O", "4a", 0.241, 0.2388, 0.6096], ["O", "4a", 0.2474, 0.043, 0.2255], ["O", "4a", 0.2486, 0.4513, 0.2085]], "relaxed_in": "r²SCAN", "starting_structure": "a measured one from the Crystallography Open Database"}, "values": {"infrared_active_lines": 60, "strongest_line_cm-1": 1025, "its_intensity_km_per_mol": 630, "total_intensity_km_per_mol": 4896, "highest_polar_longitudinal_frequency_cm-1": 1257, "lines": [{"frequency_cm-1": 29, "symmetry": "A2", "relative_intensity": null, "raman_active": true, "kinetic_energy": "O 76%, K 21%"}, {"frequency_cm-1": 52, "symmetry": "A1 (∥ c)", "relative_intensity": 0, "raman_active": true, "kinetic_energy": "O 73%, P 18%"}, {"frequency_cm-1": 82, "symmetry": "B2 (∥ b)", "relative_intensity": 2, "raman_active": true, "kinetic_energy": "K 65%, O 32%"}, {"frequency_cm-1": 85, "symmetry": "B1 (∥ a)", "relative_intensity": 0, "raman_active": true, "kinetic_energy": "K 98%"}, {"frequency_cm-1": 96, "symmetry": "A1 (∥ c)", "relative_intensity": 3, "raman_active": true, "kinetic_energy": "K 91%"}, {"frequency_cm-1": 101, "symmetry": "A2", "relative_intensity": null, "raman_active": true, "kinetic_energy": "K 49%, O 40%"}, {"frequency_cm-1": 106, "symmetry": "B2 (∥ b)", "relative_intensity": 3, "raman_active": true, "kinetic_energy": "O 69%, K 19%"}, {"frequency_cm-1": 109, "symmetry": "B1 (∥ a)", "relative_intensity": 4, "raman_active": true, "kinetic_energy": "K 45%, O 43%"}, {"frequency_cm-1": 118, "symmetry": "A2", "relative_intensity": null, "raman_active": true, "kinetic_energy": "O 44%, K 38%"}, {"frequency_cm-1": 118, "symmetry": "A1 (∥ c)", "relative_intensity": 0, "raman_active": true, "kinetic_energy": "K 96%"}, {"frequency_cm-1": 125, "symmetry": "B2 (∥ b)", "relative_intensity": 1, "raman_active": true, "kinetic_energy": "O 56%, K 23%, P 17%"}, {"frequency_cm-1": 127, "symmetry": "B1 (∥ a)", "relative_intensity": 1, "raman_active": true, "kinetic_energy": "K 79%, O 19%"}, {"frequency_cm-1": 134, "symmetry": "A2", "relative_intensity": null, "raman_active": true, "kinetic_energy": "K 94%"}, {"frequency_cm-1": 139, "symmetry": "B2 (∥ b)", "relative_intensity": 3, "raman_active": true, "kinetic_energy": "K 79%, O 16%"}, {"frequency_cm-1": 143, "symmetry": "A2", "relative_intensity": null, "raman_active": true, "kinetic_energy": "K 93%"}, {"frequency_cm-1": 147, "symmetry": "A1 (∥ c)", "relative_intensity": 6, "raman_active": true, "kinetic_energy": "K 77%, O 16%"}, {"frequency_cm-1": 155, "symmetry": "B2 (∥ b)", "relative_intensity": 0, "raman_active": true, "kinetic_energy": "K 68%, O 24%"}, {"frequency_cm-1": 157, "symmetry": "B1 (∥ a)", "relative_intensity": 2, "raman_active": true, "kinetic_energy": "O 69%, K 24%"}, {"frequency_cm-1": 178, "symmetry": "B1 (∥ a)", "relative_intensity": 2, "raman_active": true, "kinetic_energy": "O 66%, K 24%"}, {"frequency_cm-1": 193, "symmetry": "B2 (∥ b)", "relative_intensity": 0, "raman_active": true, "kinetic_energy": "O 89%"}, {"frequency_cm-1": 200, "symmetry": "A1 (∥ c)", "relative_intensity": 0, "raman_active": true, "kinetic_energy": "O 91%"}, {"frequency_cm-1": 201, "symmetry": "B2 (∥ b)", "relative_intensity": 0, "raman_active": true, "kinetic_energy": "O 59%, P 24%"}, {"frequency_cm-1": 227, "symmetry": "A1 (∥ c)", "relative_intensity": 0, "raman_active": true, "kinetic_energy": "O 67%, P 27%"}, {"frequency_cm-1": 235, "symmetry": "A2", "relative_intensity": null, "raman_active": true, "kinetic_energy": "O 93%"}, {"frequency_cm-1": 236, "symmetry": "B1 (∥ a)", "relative_intensity": 0, "raman_active": true, "kinetic_energy": "O 80%, P 18%"}, {"frequency_cm-1": 258, "symmetry": "A1 (∥ c)", "relative_intensity": 1, "raman_active": true, "kinetic_energy": "O 96%"}, {"frequency_cm-1": 263, "symmetry": "A2", "relative_intensity": null, "raman_active": true, "kinetic_energy": "O 70%, P 30%"}, {"frequency_cm-1": 273, "symmetry": "B2 (∥ b)", "relative_intensity": 0, "raman_active": true, "kinetic_energy": "O 95%"}, {"frequency_cm-1": 283, "symmetry": "B1 (∥ a)", "relative_intensity": 0, "raman_active": true, "kinetic_energy": "O 79%, P 19%"}, {"frequency_cm-1": 304, "symmetry": "A1 (∥ c)", "relative_intensity": 0, "raman_active": true, "kinetic_energy": "O 90%"}, {"frequency_cm-1": 309, "symmetry": "A2", "relative_intensity": null, "raman_active": true, "kinetic_energy": "O 90%"}, {"frequency_cm-1": 318, "symmetry": "B1 (∥ a)", "relative_intensity": 0, "raman_active": true, "kinetic_energy": "O 86%"}, {"frequency_cm-1": 321, "symmetry": "A2", "relative_intensity": null, "raman_active": true, "kinetic_energy": "O 71%, P 28%"}, {"frequency_cm-1": 391, "symmetry": "B1 (∥ a)", "relative_intensity": 0, "raman_active": true, "kinetic_energy": "O 91%"}, {"frequency_cm-1": 409, "symmetry": "A1 (∥ c)", "relative_intensity": 2, "raman_active": true, "kinetic_energy": "O 93%"}, {"frequency_cm-1": 416, "symmetry": "A2", "relative_intensity": null, "raman_active": true, "kinetic_energy": "O 81%"}, {"frequency_cm-1": 424, "symmetry": "B2 (∥ b)", "relative_intensity": 1, "raman_active": true, "kinetic_energy": "O 95%"}, {"frequency_cm-1": 431, "symmetry": "A2", "relative_intensity": null, "raman_active": true, "kinetic_energy": "O 84%"}, {"frequency_cm-1": 435, "symmetry": "A1 (∥ c)", "relative_intensity": 3, "raman_active": true, "kinetic_energy": "O 87%"}, {"frequency_cm-1": 464, "symmetry": "B1 (∥ a)", "relative_intensity": 7, "raman_active": true, "kinetic_energy": "O 80%"}, {"frequency_cm-1": 472, "symmetry": "A2", "relative_intensity": null, "raman_active": true, "kinetic_energy": "O 49%, Be 37%"}, {"frequency_cm-1": 473, "symmetry": "B2 (∥ b)", "relative_intensity": 12, "raman_active": true, "kinetic_energy": "O 88%"}, {"frequency_cm-1": 484, "symmetry": "A1 (∥ c)", "relative_intensity": 0, "raman_active": true, "kinetic_energy": "O 52%, Be 35%"}, {"frequency_cm-1": 501, "symmetry": "B1 (∥ a)", "relative_intensity": 2, "raman_active": true, "kinetic_energy": "O 61%, Be 21%, P 19%"}, {"frequency_cm-1": 511, "symmetry": "A2", "relative_intensity": null, "raman_active": true, "kinetic_energy": "O 73%"}, {"frequency_cm-1": 514, "symmetry": "B1 (∥ a)", "relative_intensity": 17, "raman_active": true, "kinetic_energy": "O 70%, Be 18%"}, {"frequency_cm-1": 536, "symmetry": "B2 (∥ b)", "relative_intensity": 4, "raman_active": true, "kinetic_energy": "O 62%, P 20%, Be 18%"}, {"frequency_cm-1": 542, "symmetry": "A1 (∥ c)", "relative_intensity": 52, "raman_active": true, "kinetic_energy": "O 65%, P 18%, Be 17%"}, {"frequency_cm-1": 553, "symmetry": "A2", "relative_intensity": null, "raman_active": true, "kinetic_energy": "O 59%, P 22%, Be 19%"}, {"frequency_cm-1": 553, "symmetry": "A1 (∥ c)", "relative_intensity": 0, "raman_active": true, "kinetic_energy": "O 65%, P 19%, Be 17%"}, {"frequency_cm-1": 562, "symmetry": "B2 (∥ b)", "relative_intensity": 43, "raman_active": true, "kinetic_energy": "O 70%, P 15%"}, {"frequency_cm-1": 626, "symmetry": "B2 (∥ b)", "relative_intensity": 0, "raman_active": true, "kinetic_energy": "O 67%, P 29%"}, {"frequency_cm-1": 635, "symmetry": "B1 (∥ a)", "relative_intensity": 12, "raman_active": true, "kinetic_energy": "O 67%, P 32%"}, {"frequency_cm-1": 686, "symmetry": "B1 (∥ a)", "relative_intensity": 58, "raman_active": true, "kinetic_energy": "Be 80%, O 17%", "motion": "stretches Be–O"}, {"frequency_cm-1": 698, "symmetry": "B2 (∥ b)", "relative_intensity": 4, "raman_active": true, "kinetic_energy": "Be 75%, O 17%", "motion": "stretches Be–O"}, {"frequency_cm-1": 715, "symmetry": "A1 (∥ c)", "relative_intensity": 17, "raman_active": true, "kinetic_energy": "Be 68%, O 23%", "motion": "stretches Be–O"}, {"frequency_cm-1": 716, "symmetry": "B2 (∥ b)", "relative_intensity": 31, "raman_active": true, "kinetic_energy": "Be 69%, O 22%", "motion": "stretches Be–O"}, {"frequency_cm-1": 730, "symmetry": "A2", "relative_intensity": null, "raman_active": true, "kinetic_energy": "Be 64%, O 29%", "motion": "stretches Be–O"}, {"frequency_cm-1": 744, "symmetry": "B1 (∥ a)", "relative_intensity": 2, "raman_active": true, "kinetic_energy": "Be 64%, O 31%", "motion": "stretches Be–O"}, {"frequency_cm-1": 749, "symmetry": "A1 (∥ c)", "relative_intensity": 47, "raman_active": true, "kinetic_energy": "Be 73%, O 17%", "motion": "stretches Be–O"}, {"frequency_cm-1": 753, "symmetry": "A2", "relative_intensity": null, "raman_active": true, "kinetic_energy": "Be 63%, O 30%", "motion": "stretches Be–O"}, {"frequency_cm-1": 756, "symmetry": "B2 (∥ b)", "relative_intensity": 17, "raman_active": true, "kinetic_energy": "Be 74%, O 17%", "motion": "stretches Be–O"}, {"frequency_cm-1": 766, "symmetry": "B1 (∥ a)", "relative_intensity": 0, "raman_active": true, "kinetic_energy": "Be 64%, O 27%", "motion": "stretches Be–O"}, {"frequency_cm-1": 786, "symmetry": "A1 (∥ c)", "relative_intensity": 6, "raman_active": true, "kinetic_energy": "Be 58%, O 32%", "motion": "stretches Be–O"}, {"frequency_cm-1": 804, "symmetry": "A2", "relative_intensity": null, "raman_active": true, "kinetic_energy": "Be 58%, O 34%", "motion": "stretches Be–O"}, {"frequency_cm-1": 1013, "symmetry": "A1 (∥ c)", "relative_intensity": 15, "raman_active": true, "kinetic_energy": "O 77%, P 23%", "motion": "stretches P–O"}, {"frequency_cm-1": 1020, "symmetry": "B2 (∥ b)", "relative_intensity": 49, "raman_active": true, "kinetic_energy": "O 65%, P 33%", "motion": "stretches P–O"}, {"frequency_cm-1": 1025, "symmetry": "A1 (∥ c)", "relative_intensity": 100, "raman_active": true, "kinetic_energy": "O 64%, P 35%", "motion": "stretches P–O"}, {"frequency_cm-1": 1028, "symmetry": "B2 (∥ b)", "relative_intensity": 8, "raman_active": true, "kinetic_energy": "O 69%, P 28%", "motion": "stretches P–O"}, {"frequency_cm-1": 1030, "symmetry": "A2", "relative_intensity": null, "raman_active": true, "kinetic_energy": "O 57%, P 42%", "motion": "stretches P–O"}, {"frequency_cm-1": 1030, "symmetry": "B1 (∥ a)", "relative_intensity": 6, "raman_active": true, "kinetic_energy": "O 65%, P 31%", "motion": "stretches P–O"}, {"frequency_cm-1": 1047, "symmetry": "A2", "relative_intensity": null, "raman_active": true, "kinetic_energy": "O 77%", "motion": "stretches P–O"}, {"frequency_cm-1": 1049, "symmetry": "B1 (∥ a)", "relative_intensity": 17, "raman_active": true, "kinetic_energy": "O 71%, P 23%", "motion": "stretches P–O"}, {"frequency_cm-1": 1071, "symmetry": "A1 (∥ c)", "relative_intensity": 8, "raman_active": true, "kinetic_energy": "O 68%, P 31%", "motion": "stretches P–O"}, {"frequency_cm-1": 1076, "symmetry": "B2 (∥ b)", "relative_intensity": 82, "raman_active": true, "kinetic_energy": "O 74%, P 23%", "motion": "stretches P–O"}, {"frequency_cm-1": 1099, "symmetry": "B1 (∥ a)", "relative_intensity": 76, "raman_active": true, "kinetic_energy": "O 65%, P 32%", "motion": "stretches P–O"}, {"frequency_cm-1": 1118, "symmetry": "A2", "relative_intensity": null, "raman_active": true, "kinetic_energy": "O 69%, P 28%", "motion": "stretches P–O"}, {"frequency_cm-1": 1128, "symmetry": "A1 (∥ c)", "relative_intensity": 0, "raman_active": true, "kinetic_energy": "O 70%, P 30%", "motion": "stretches P–O"}, {"frequency_cm-1": 1191, "symmetry": "A2", "relative_intensity": null, "raman_active": true, "kinetic_energy": "O 65%, P 35%", "motion": "stretches P–O"}, {"frequency_cm-1": 1197, "symmetry": "B1 (∥ a)", "relative_intensity": 47, "raman_active": true, "kinetic_energy": "O 69%, P 29%", "motion": "stretches P–O"}, {"frequency_cm-1": 1213, "symmetry": "B2 (∥ b)", "relative_intensity": 0, "raman_active": true, "kinetic_energy": "O 68%, P 29%", "motion": "stretches P–O"}]}, "ground_state": {"method": "r²SCAN", "program": "dft", "energy_above_hull_meV_per_atom": 0, "magnetic_order": "none"}, "notes_on_the_results": {"notes": ["The second strongest line, at 1076 cm⁻¹, is 82% as strong as the strongest, so a small error could make them change places.", "The Born charges, as means over directions and each element's atoms, are 1.20 for K, 2.03 for Be, 3.39 for P and −1.66 for O. A line's dipole needn't follow from the mean Born charges, since their principal values run from −2.78 to −1.02 for O.", "The lowest vibration at Γ, at 29 cm⁻¹, is too near zero to tell whether the crystal would distort."]}, "run_times": {"this_property": ["r²SCAN DFPT Γ-point phonons, permittivity and Born charges with their ground state (28 atoms, 24 k-points, further k-points of its own for the field's response): 67 s on 16 vCPUs (AMD EPYC)."]}}